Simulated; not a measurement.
{"formula": "InAlP2Se8", "space_group": "P222", "property": "band gap under pressure", "method": {"name": "r²SCAN+rVV10, from cells of slightly less and more volume with the shape and atoms relaxed, at 0 K", "program": "dft", "known_error": "In our tests of r²SCAN on nine mostly stiff crystals without moments, the gap's dE/d ln V was on average 1.0 eV from the measured one and its dE/dP 7 meV per GPa, though a soft crystal's error per GPa can be many times that."}, "notes": ["Its molecules, chains or layers are only weakly bound to one another, so the modulus, and any slope per GPa, is rough.", "The remaining notes are on the crystal's structure and ground state.", "The gap in r²SCAN+rVV10 is typically 20 to 30% too narrow, by our tests."], "caution": "Some of these results are doubtful; see the notes after them.", "values": {"gap_slope_with_pressure_meV_per_GPa": 32.1, "gap_slope_with_log_volume_eV": -0.34, "least_direct_gap_slope_with_log_volume_eV": 0.4, "hydrostatic_bulk_modulus_GPa": 10.7}, "structure": {"cell": {"a": 6.009, "b": 6.404, "c": 9.333}, "sites": [["In", "1a", 0, 0, 0], ["Al", "1g", 0, 0.5, 0.5], ["P", "1c", 0, 0.5, 0], ["P", "1h", 0.5, 0.5, 0.5], ["Se", "4u", 0.2202, 0.2906, 0.1293], ["Se", "4u", 0.2709, 0.2908, 0.6208]], "relaxed_in": "r²SCAN+rVV10", "starting_structure": "a calculated one, made by putting other elements into a structure from the Materials Project or the Crystallography Open Database and relaxing it with the learned potential PET-OMat"}, "ground_state": {"method": "r²SCAN+rVV10", "program": "dft", "energy_above_hull_meV_per_atom": 81, "band_gap_eV": 2.0, "magnetic_order": "none"}, "notes_on_the_results": {"notes": ["With 2% less and more volume (steps of 0.02 in ln V), and the shape and atoms relaxed, the pressure changes by +0.23 and −0.20 GPa, which is a bulk modulus of 10.7 GPa. Each 1% of volume changes a by 0.06%, b by 0.10% and c by 0.84%.", "The r²SCAN+rVV10 gap changes by +7 meV when squeezed and by −7 meV when stretched, so dE/d ln V is −0.34 eV and dE/dP is 32.1 meV per GPa.", "The least direct gap changes by −7 meV when squeezed and by +9 meV when stretched, so its dE/d ln V is 0.40 eV and its dE/dP is −37.7 meV per GPa.", "In this method a strain lowers the structure's energy, so it is mechanically unstable, and these results are for it with its symmetry kept.", "A slope of under 1 eV in the volume is within the method's error, so even its sign is unsure."]}, "run_times": {"this_property": ["r²SCAN+rVV10 relaxation in a fixed cell, 6 runs (12 atoms, 96 k-points): from 27 s (3 steps) to 44 s (5 steps) on 16 vCPUs (Intel Xeon), summing to 3.5 min.", "r²SCAN+rVV10 single point with band energies, 3 runs (12 atoms, 24 k-points): from 14 s (bands at 48 k-points) to 16 s (bands at 75 k-points) on 16 vCPUs (Intel Xeon), summing to 44 s.", "Together these used 68 vCPU-minutes."]}}